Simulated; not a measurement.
{"formula": "Cd4GeSe6", "space_group": "Cc", "property": "relaxed structure and formation energy", "method": {"name": "r²SCAN+rVV10", "program": "dft"}, "notes": ["A learned potential took the relaxation's first steps, and DFT finished it. No distortion of lower symmetry was looked for, except any that an order of spins or orbitals brings, so the crystal may be unstable against one.", "The hull is built from a list of measured and predicted phases of these elements, in the same method. Most of those were relaxed by a learned potential and then loosely by DFT, which in a few left the potential's cell as it was.", "A label such as Cd1 counts that element's sites, in the structure's order.", "The formation energy is relative to hcp Cd, diamond Ge and trigonal Se.", "Our list of phases has no other structure of this formula, so none was compared.", "The gap in r²SCAN+rVV10 is typically 20 to 30% too narrow, by our tests."], "values": {"formation_energy_eV_per_atom": -0.614, "energy_above_hull_meV_per_atom": 1, "cohesive_energy_eV_per_atom": 2.94, "band_gap_eV": 1.18, "gap_is_direct": true, "least_direct_gap_eV": 1.18, "density_g_per_cm3": 5.69, "volume_Å3_per_atom": 26.42, "magnetic_order": "none", "dimensions_of_bonding": 3, "is_polar": true, "nearest_neighbours_Å": {"Ge–Se": 2.32, "Cd–Se": 2.64}, "neighbours": {"Cd1 and Cd3": "4 Se at 2.65 to 2.72 Å [CdSe₄, with angles of 90 to 121°]", "Cd2 and Cd4": "5 Se (4 at 2.64 to 2.79 and 1 at 3.37 to 3.41 Å) [more Se from 3.98 Å]", "Ge": "4 Se at 2.32 to 2.35 Å [GeSe₄ tetrahedron, angles 104 to 118°]", "Se1 and Se2": "1 Ge at 2.34 to 2.35 Å and 3 Cd (2 at 2.67 to 2.74 and 1 at 3.37 to 3.41 Å)", "Se3 and Se5": "1 Ge at 2.32 to 2.33 Å and 2 Cd at 2.69 to 2.79 Å", "Se4 and Se6": "4 Cd at 2.64 to 2.69 Å"}, "shortest_distances_of_other_pairs_Å": {"Cd–Ge": 3.67, "Cd–Cd": 4.0}, "lowest_mixture_of_other_formulas": [{"formula": "Cd2GeSe4", "space_group": "I-4", "share_of_atoms": 0.636, "formation_energy_eV_per_atom": -0.551, "structure_is_by_analogy": true}, {"formula": "CdSe", "space_group": "P6_3mc", "share_of_atoms": 0.364, "formation_energy_eV_per_atom": -0.726, "structure_is_from": "the Materials Project"}], "energy_above_that_mixture_meV_per_atom": 1}, "measured": ["Measured at an unlisted temperature: a = 12.863 Å, b = 7.422 Å, c = 12.874 Å and β = 109.89° (Hesse et al., Zeitschrift für Kristallographie - New Crystal Structures, 2001; COD 8100910). The relaxed volume is 0.6% larger. In the measured cell, the relaxed fractional coordinates put every atom within 0.04 Å of its measured place.", "Measured: band gap 1.77 eV (single crystal, direct, photocurrent quantum yield spectra).", "Measured: density 5.57 g/cm³ (monoclinic, experimental density).", "Measured: density 5.75 g/cm³ (monoclinic, calculated from X-ray cell).", "Measured: volume 26.27 Å³/atom (293 K, diffraction)."], "structure": {"cell": {"a": 12.893, "b": 7.439, "c": 12.89, "beta": 109.88}, "sites": [["Cd", "4a", 0, 0.0755, 0], ["Cd", "4a", 0.1323, 0.2993, 0.3418], ["Cd", "4a", 0.3142, 0.3891, 0.6925], ["Cd", "4a", 0.3423, 0.1061, 0.0075], ["Ge", "4a", 0.066, 0.2315, 0.7558], ["Se", "4a", 0.1074, 0.4852, 0.6684], ["Se", "4a", 0.1442, 0.2818, 0.9456], ["Se", "4a", 0.1452, 0.0178, 0.2041], ["Se", "4a", 0.3215, 0.2476, 0.5064], ["Se", "4a", 0.3749, 0.2588, 0.2064], ["Se", "4a", 0.4473, 0.2708, 0.8859]], "relaxed_in": "r²SCAN+rVV10", "before_relaxation": {"source": "a measured one from the Crystallography Open Database", "space_group": "Cc", "cell": {"a": 12.863, "b": 7.422, "c": 12.874, "beta": 109.89}, "sites": [["Cd", "4a", 0, 0.0755, 0], ["Cd", "4a", 0.133, 0.3016, 0.3436], ["Cd", "4a", 0.3155, 0.3885, 0.6925], ["Cd", "4a", 0.3422, 0.1041, 0.0063], ["Ge", "4a", 0.0662, 0.2312, 0.7546], ["Se", "4a", 0.1094, 0.486, 0.6695], ["Se", "4a", 0.1436, 0.2809, 0.9444], ["Se", "4a", 0.1453, 0.0197, 0.2038], ["Se", "4a", 0.322, 0.2474, 0.506], ["Se", "4a", 0.3755, 0.2593, 0.2044], ["Se", "4a", 0.4482, 0.2716, 0.8857]]}}, "notes_on_the_results": {"notes": ["Through their 4 Se, Cd1 and Cd3 each share corners with 9 Cd (Cd–Se–Cd 97 to 140°) and 2 Ge. Through their 5 Se, Cd2 and Cd4 each share an edge with 1 Ge, and corners with 11 Cd (Cd–Se–Cd 99 to 140°) and 1 Ge. Through its 4 Se, Ge shares edges with 2 Cd, and corners with 6 Cd.", "The relaxed crystal is itself among the listed phases, one from the Materials Project, and the Materials Project or the COD lists a sample in its space group.", "No moments survive from a start with parallel spins.", "The band gap is direct, at Γ."], "on_the_method": {"known_error": "On compounds with a large volume per atom in our tests, it missed measured formation enthalpies by 0.06 eV per atom and volumes by 1.7% on average. Its competing phases and elements may have used any of our builds. Put on one zero, their energies agreed within 0.13 meV per atom in nine of ten, but about one magnetic run in fifty ended in another state."}}, "run_times": {"relaxation_and_ground_state": ["The learned potential PET-MAD, first guess at the structure, which DFT may not use (22 atoms): 12 s on 4 vCPUs (Intel Xeon).", "r²SCAN+rVV10 single point, 2 runs (22 atoms): 85 s (18 k-points, spin-polarised) and 97 s (64 k-points) on 4 vCPUs (Intel Xeon 6975P-C).", "r²SCAN+rVV10 relaxation (22 atoms, 18 k-points, 5 steps): 39 s on 4 vCPUs (AMD EPYC 9R45).", "r²SCAN+rVV10 single point with band energies, 2 runs (22 atoms, 18 k-points): 58 s (bands at 5 k-points) and 2.2 min (bands at 60 k-points) on 4 vCPUs (Intel Xeon).", "Together these used 28 vCPU-minutes."]}}